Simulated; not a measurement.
{"formula": "CaUO2(SeO3)2", "space_group": "P-1", "property": "band gap", "method": {"name": "HSE06, without phonons or spin–orbit coupling, but for the values that name the coupling", "program": "dft"}, "notes": ["The change that spin–orbit coupling makes to the gap is from HSE06 made self-consistent with it.", "Coordinates of k are in the reciprocal axes of the conventional cell."], "structure": {"cell": {"a": 5.568, "b": 6.671, "c": 11.058, "alpha": 103.59, "beta": 93.37, "gamma": 110.81}, "sites": [["Ca", "2i", 0.1712, 0.2474, 0.4368], ["U", "2i", 0.3332, 0.7391, 0.8317], ["Se", "2i", 0.1836, 0.1864, 0.8734], ["Se", "2i", 0.2373, 0.7047, 0.3521], ["O", "2i", 0.0527, 0.6503, 0.9055], ["O", "2i", 0.0572, 0.5184, 0.6489], ["O", "2i", 0.1725, 0.9798, 0.7456], ["O", "2i", 0.1779, 0.9031, 0.4558], ["O", "2i", 0.389, 0.4174, 0.8406], ["O", "2i", 0.3905, 0.1781, 0.2503], ["O", "2i", 0.3877, 0.1265, 0.9701], ["O", "2i", 0.4281, 0.6234, 0.4353]], "relaxed_in": "r²SCAN", "starting_structure": "a calculated one from the Materials Project"}, "values": {"band_gap_eV": 3.7, "gap_type": "indirect, but nearly direct", "valence_top_at": "zone-boundary point k = (0, 0.5, −0.5)", "conduction_bottom_at": "zone-boundary point k = (0.5, 0, −0.5)", "least_direct_gap_eV": 3.72, "least_direct_gap_at": "zone-boundary point k = (0, 0.5, −0.5)", "band_gap_with_spin_orbit_eV": 3.51, "least_direct_gap_with_spin_orbit_eV": 3.53}, "ground_state": {"method": "r²SCAN", "program": "dft", "energy_above_hull_meV_per_atom": 0, "band_gap_eV": 2.19, "band_gap_with_spin_orbit_eV": 2.0, "magnetic_order": "none"}, "notes_on_the_results": {"notes": ["A uranyl group also absorbs light from about 2.5 eV (Skrodzki et al., 2018, Sci. Rep. 8, 11629), by an excitation within the group, which a band gap leaves out."]}, "run_times": {"this_property": ["HSE06 single point with band energies, 2 runs (24 atoms): 2.8 min (18 k-points, bands at 4 k-points) and 4.7 min (30 k-points, bands at 7 k-points) on 16 vCPUs (AMD EPYC).", "HSE06+SOC single point with band energies (24 atoms, 18 k-points, bands at 4 k-points): 13 min on 32 vCPUs (AMD EPYC).", "Together these used 8.8 vCPU-hours."]}}